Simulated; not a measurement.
{"formula": "LaAuSb", "space_group": "P6_3/mmc", "property": "phonon spectrum", "method": {"name": "harmonic phonons by finite displacements in r²SCAN+rVV10", "program": "The DFT code for the forces and phonopy 4.13 for the interpolation, with our own scripts for the force constants and sums", "known_error": "In our tests on crystals that r²SCAN makes metals without moments, the entropy at 298 K was typically 2% from the measured one and at worst 13% too low (13 crystals), the highest optical frequency at Γ, without any longitudinal shift, typically 4% and at worst 14% (14), and the zone's boundary wasn't tested."}, "notes": ["The force constants are from frozen waves at 4 distinct wavevectors, on a superlattice that is at least 9 Å across. One 10.5 Å across wasn't run, since it might have passed our limits on one calculation's memory, time or number of runs.", "The electrons are smeared by 0.15 eV, which weakens any anomaly that comes from the Fermi surface.", "On a superlattice under 10 Å across the displacements may be off by 5% or more, since it has few of the long waves on which they rest.", "The sums over the modes are given whether or not the crystal survives to each temperature, and leave out anharmonicity, thermal expansion and the electrons' part.", "The k-points can move a metal's low modes far: in our tests a denser mesh raised one by half in one metal, and made a large imaginary one real in another.", "An instability that the Fermi surface causes between the calculated wavevectors could be missed, as could a weak one to a uniform strain.", "The Debye temperature is that of a Debye spectrum with the same mean frequency, and can lie far from the usual one, which rests on the sound waves.", "The dispersion's lines are in the reciprocal axes of the conventional cell, and run from Γ up to the wave that doubles the primitive cell. A point with * is interpolated, which is least sure for the lowest branches, and can make a real mode imaginary. On a superlattice under 10 Å across, a low mode with * can be off by half or more, as one was in our test of HfVGe.", "The values leave out spin–orbit coupling."], "caution": "Some of these results are doubtful; see the notes after them.", "values": {"has_imaginary_modes": false, "highest_frequency_cm-1": 155, "optical_frequencies_at_gamma_cm-1": [35, 35, 40, 51, 51, 58, 68, 68, 68, 75, 75, 76, 81, 82, 82, 85, 111, 127, 131, 131, 131, 131, 134, 134, 134, 134, 135, 135, 136, 136, 137, 138, 138], "frequencies_at_zone_boundary_cm-1": {"A": [21, 21, 21, 21, 28, 28, 60, 60, 60, 60, 61, 61, 76, 76, 79, 79, 79, 79, 102, 102, 131, 131, 131, 131, 134, 134, 134, 134, 135, 135, 136, 136, 136, 136, 138, 138], "M": [39, 41, 44, 51, 53, 55, 56, 60, 66, 66, 67, 75, 79, 81, 83, 87, 91, 94, 104, 113, 117, 122, 122, 126, 133, 133, 140, 141, 141, 143, 146, 149, 149, 149, 149, 151], "L": [40, 40, 46, 46, 54, 54, 62, 62, 62, 62, 71, 71, 82, 82, 84, 84, 92, 92, 108, 108, 120, 120, 124, 124, 133, 133, 140, 140, 142, 142, 148, 148, 149, 149, 150, 150]}, "dispersion_cm-1": {"(ζ, 0, 0)": {"ζ = 0": [0, 0, 0, 35, 35, 40, 51, 51, 58, 68, 68, 68, 75, 75, 76, 81, 82, 82, 85, 111, 127, 131, 131, 131, 131, 134, 134, 134, 134, 135, 135, 136, 136, 137, 138, 138], "ζ = 1/4*": [35, 38, 39, 46, 52, 54, 58, 59, 67, 68, 69, 72, 73, 75, 77, 79, 84, 90, 106, 115, 115, 121, 122, 124, 129, 129, 132, 132, 135, 141, 142, 144, 145, 147, 148, 150], "ζ = 1/2": [39, 41, 44, 51, 53, 55, 56, 60, 66, 66, 67, 75, 79, 81, 83, 87, 91, 94, 104, 113, 117, 122, 122, 126, 133, 133, 140, 141, 141, 143, 146, 149, 149, 149, 149, 151]}, "(ζ, ζ, 0)": {"ζ = 0": [0, 0, 0, 35, 35, 40, 51, 51, 58, 68, 68, 68, 75, 75, 76, 81, 82, 82, 85, 111, 127, 131, 131, 131, 131, 134, 134, 134, 134, 135, 135, 136, 136, 137, 138, 138], "ζ = 1/3*": [40, 40, 48, 55, 55, 57, 57, 58, 60, 68, 69, 69, 83, 83, 92, 92, 93, 94, 110, 110, 117, 117, 120, 120, 133, 133, 140, 140, 146, 147, 147, 149, 149, 149, 151, 155], "ζ = 1/2": [39, 41, 44, 51, 53, 55, 56, 60, 66, 66, 67, 75, 79, 81, 83, 87, 91, 94, 104, 113, 117, 122, 122, 126, 133, 133, 140, 141, 141, 143, 146, 149, 149, 149, 149, 151]}, "(0, 0, ζ)": {"ζ = 0": [0, 0, 0, 35, 35, 40, 51, 51, 58, 68, 68, 68, 75, 75, 76, 81, 82, 82, 85, 111, 127, 131, 131, 131, 131, 134, 134, 134, 134, 135, 135, 136, 136, 137, 138, 138], "ζ = 1/4*": [11, 11, 15, 30, 30, 37, 54, 54, 59, 65, 65, 65, 76, 77, 77, 78, 81, 81, 93, 108, 130, 131, 131, 131, 131, 134, 134, 134, 134, 135, 135, 136, 136, 137, 138, 138], "ζ = 1/2": [21, 21, 21, 21, 28, 28, 60, 60, 60, 60, 61, 61, 76, 76, 79, 79, 79, 79, 102, 102, 131, 131, 131, 131, 134, 134, 134, 134, 135, 135, 136, 136, 136, 136, 138, 138]}}, "density_of_states": {"bin_width_cm-1": 10, "percent_of_modes": [0, 0, 1, 6, 4, 11, 10, 7, 9, 3, 3, 5, 12, 11, 14, 5]}, "mean_frequency_cm-1": 99, "mean_frequency_by_element_cm-1": {"La": 107, "Au": 72, "Sb": 118}, "debye_temperature_of_the_mean_frequency_K": 190, "widest_gap_cm-1": 0, "zero_point_energy_meV_per_atom": 18.4, "vibrational_free_energy_meV_per_atom": {"50 K": 17, "100 K": 9, "200 K": -21, "298 K": -63, "600 K": -236, "1000 K": -526}, "vibrational_entropy_J_per_K_mol_atoms": {"50 K": 8.4, "100 K": 20.5, "200 K": 36.2, "298 K": 45.8, "600 K": 63.1, "1000 K": 75.8}, "isochoric_heat_capacity_J_per_K_mol_atoms": {"50 K": 13.6, "100 K": 20.8, "200 K": 23.8, "298 K": 24.4, "600 K": 24.8, "1000 K": 24.9}, "isochoric_specific_heat_at_298_K_J_per_g_K": 0.16, "mean_on_site_force_constant_N_per_m": {"La": 103, "Au": 72, "Sb": 107}, "rms_displacement_along_one_axis_at_298_K_Å": {"La": 0.084, "Au": 0.107, "Sb": 0.083}, "rms_displacement_along_one_axis_at_0_K_Å": {"La": 0.036, "Au": 0.038, "Sb": 0.037}, "rms_displacement_by_axis_at_298_K_Å": {"La": {"c": 0.084, "perpendicular to c": 0.084}, "Au": {"c": 0.128, "perpendicular to c": 0.095}, "Sb": {"c": 0.09, "perpendicular to c": 0.08}}}, "structure": {"cell": {"a": 4.662, "c": 16.991}, "sites": [["La", "2a", 0, 0, 0], ["La", "2b", 0, 0, 0.25], ["Au", "4f", "1/3", "2/3", 0.1611], ["Sb", "4f", "1/3", "2/3", 0.6115]], "relaxed_in": "r²SCAN+rVV10", "starting_structure": "a measured one from the Crystallography Open Database"}, "ground_state": {"method": "r²SCAN+rVV10", "program": "dft", "energy_above_hull_meV_per_atom": 4, "magnetic_order": "none"}, "notes_on_the_results": {"notes": ["The zone's boundary is listed only where a wave doubles the cell. The softest mode there has 47% of its kinetic energy on Au, 28% on La and 25% on Sb, and moves the atoms mostly perpendicular to c.", "The spectrum has no gap wider than 6 cm⁻¹.", "It's calculated as a metal, without LO–TO splitting, so if the real crystal has a gap, the top of each band of modes may be too low."]}, "run_times": {"this_property": ["r²SCAN+rVV10 single point, 26 runs: from 16 s (12 atoms, 432 k-points) to 4.0 min (24 atoms, 216 k-points) on 16 vCPUs, summing to 56 min.", "phonopy, phonon spectrum and thermal properties from given force constants (12 atoms): 2 s on 4 vCPUs (AMD EPYC).", "phonopy, phonon density of states from given force constants (12 atoms): 1 s on 4 vCPUs (AMD EPYC).", "phonopy, phonon dispersion from given force constants (12 atoms): 2 s on 4 vCPUs (AMD EPYC).", "Together these used 15 vCPU-hours."]}}